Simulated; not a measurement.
{"material": "amorphous La₂Si₂O₇", "defect": "N in place of O", "method": "These results are calculated by density functional theory, in the hybrid HSE06 unless a key names another functional. The film is modelled by 6 periodic cells, with no surface, which were chosen from 8 for a low energy, a wide gap and few dangling bonds. First the learned potential PET-MAD-S 1.6 quenched them from the melt at about 70 K/ps, with springs to keep hot anions from pairing. r²SCAN then aged each by keeping whichever of over 100 local disturbances lowered it, and r²SCAN+rVV10 relaxed it to zero stress. Plain r²SCAN then relaxed its atoms once more. Each site is a random O atom of a cell. The film only relaxes about the defect, and isn't melted or annealed with it, so an impurity that was there during growth may be bonded otherwise. Our plane-wave PAW DFT code relaxed each charge at fixed volume and spin, first in r²SCAN (500 eV) from distorted starts and from the neighbouring charges' structures, and then in HSE06 (450 eV) from the best of those, at Γ. Spin–orbit coupling and zero-point motion are left out. Charged cells have Kumagai and Oba's correction, and vertical levels that of Gake et al., both in our own code, with the film's dielectric constants from perturbation theory in r²SCAN, at Γ in one to three of its cells.", "known_error": "In our tests, mostly on vacancies, H and main-group guests in oxides and nitrides, a site's thermodynamic level in HSE06 moved by 0.05 eV in VASP at the same structures (root mean square), by 0.2 in a cell four times as large, and by 0.2 with 60% more starts, which moved a mean of six sites by 0.1. Most hardly moved, and a few by 1 eV or more. Those starts moved HSE06's vertical levels by 0.4 eV, and formation energies in both HSE06 and r²SCAN by 0.2, apart from two sites in Si₃N₄. Where we compared them, HSE06's gaps of such cells lay from about 1.5 eV under measured ones (SiO₂ and AlN) to about 1 over (Nb₂O₅), so whether a level near an edge is in a real film's gap isn't settled.", "check_against_measurements": "In HSE06, eleven vertical levels in amorphous oxides were 0.9 eV from measured absorption, photoemission and detrapping energies (root mean square), which misses our bar of 0.6, though an absorption also has the attraction that these leave out. The error in a change was 1.2 eV, against 2.1 for predicting none. HSE06's thermodynamic levels in two silicate glasses failed against redox potentials in melts: under 80% of pairs were in order, and changes were worse than predicting none. A melt compensates each charge and these cells don't, and the errors follow the defect's charge, by about 1 eV for each unit.", "definitions": "A level is the Fermi level at which two relaxed charges are equal in energy, whatever barrier lies between them. A vertical level keeps the atoms of its first charge, and has no attraction between electron and hole. Each method's edges are its own highest filled and lowest empty levels of the same cell with nothing added. They can be tail states, and they and the film's own traps can lie on the miscoordinated atoms that a fast quench leaves. U is the level at which a charge gains an electron less that at which it loses one. It is given only at sites where every carrier is on or beside the defect, so its mean needn't be the difference of the mean levels. A carrier counts as spread if under about half of it lies in a sphere of 15 atoms' volume. So small a cell can't hold a shallow, hydrogen-like state. A state with no unpaired electron is spin-restricted. Each method has its own state of each charge, which is the lowest that it found, except that one with a spread carrier has to be 0.7 eV lower to count, and one with a carrier trapped elsewhere 0.5 eV. Charges that weren't tried can be lower, as the film itself can trap further carriers. A bond is any contact within 0.45 Å of the covalent radii's sum that no third atom bridges at over 80°. Formation energies have the Fermi level at the method's own valence edge, and exchange atoms with N₂ molecules and O₂ molecules. They leave out what the glass itself gained, where undoing the defect shows a gain.", "charges_tried": ["+1", "0", "−1"], "sites": 6, "levels": [{"charges": "+1/0", "above_valence_edge_in_hse06_ev": {"mean": 1.86, "standard_deviation": 0.64, "sites": 6}, "below_conduction_edge_in_hse06_ev": {"mean": 3.98, "standard_deviation": 0.49, "sites": 6}, "above_valence_edge_by_site_in_hse06_ev": [2.84, 1.92, 1.42, 1.76, 1.0, 2.21], "above_valence_edge_in_r2scan_ev": {"mean": 1.03, "standard_deviation": 0.53, "sites": 6}}, {"charges": "0/−1", "above_valence_edge_in_hse06_ev": {"mean": 2.11, "standard_deviation": 0.28, "sites": 6}, "below_conduction_edge_in_hse06_ev": {"mean": 3.72, "standard_deviation": 0.31, "sites": 6}, "above_valence_edge_by_site_in_hse06_ev": [2.07, 1.97, 2.52, 1.74, 2.01, 2.36], "above_valence_edge_in_r2scan_ev": {"mean": 1.4, "standard_deviation": 0.24, "sites": 6}}, {"charges": "+1/−1", "above_valence_edge_in_hse06_ev": {"mean": 1.99, "standard_deviation": 0.35, "sites": 6}, "below_conduction_edge_in_hse06_ev": {"mean": 3.85, "standard_deviation": 0.21, "sites": 6}, "above_valence_edge_by_site_in_hse06_ev": [2.45, 1.95, 1.97, 1.75, 1.5, 2.29], "above_valence_edge_in_r2scan_ev": {"mean": 1.22, "standard_deviation": 0.3, "sites": 6}}], "vertical_levels": [{"from_charge": "+1", "to_charge": "0", "above_valence_edge_in_hse06_ev": {"mean": 2.94, "standard_deviation": 0.48, "sites": 2}, "below_conduction_edge_in_hse06_ev": {"mean": 2.8, "standard_deviation": 0.19, "sites": 2}, "above_valence_edge_by_site_in_hse06_ev": [null, null, 3.28, null, 2.6, null], "notes_on_hse06": ["At 4 of the 6 sites there is no value, as a carrier lay away from the defect, the orbital nearest the gap wasn't the defect's, the changed state wasn't found on it, or a calculation failed. The mean leaves such sites out."]}, {"from_charge": "0", "to_charge": "+1", "above_valence_edge_in_hse06_ev": {"mean": -0.02, "standard_deviation": 0.17, "sites": 5}, "below_conduction_edge_in_hse06_ev": {"mean": 5.88, "standard_deviation": 0.15, "sites": 5}, "above_valence_edge_by_site_in_hse06_ev": [0.06, 0.03, 0.06, null, -0.33, 0.07], "notes_on_hse06": ["At 1 of the 6 sites there is no value, as a carrier lay away from the defect, the orbital nearest the gap wasn't the defect's, the changed state wasn't found on it, or a calculation failed. The mean leaves such sites out.", "At 1 of the 6 sites it lies within the valence band."]}, {"from_charge": "0", "to_charge": "−1", "above_valence_edge_in_hse06_ev": {"mean": 3.62, "standard_deviation": 0.22, "sites": 6}, "below_conduction_edge_in_hse06_ev": {"mean": 2.22, "standard_deviation": 0.27, "sites": 6}, "above_valence_edge_by_site_in_hse06_ev": [3.61, 3.62, 3.88, 3.21, 3.64, 3.75]}, {"from_charge": "−1", "to_charge": "0", "above_valence_edge_in_hse06_ev": {"mean": 0.7, "standard_deviation": 0.41, "sites": 6}, "below_conduction_edge_in_hse06_ev": {"mean": 5.14, "standard_deviation": 0.33, "sites": 6}, "above_valence_edge_by_site_in_hse06_ev": [0.77, 0.71, 1.17, 0.37, 0.1, 1.07]}], "u_by_charge_in_hse06_ev": {"0": {"mean": 0.25, "standard_deviation": 0.7, "sites": 6}}, "states_in_hse06": [{"charge": "+1", "sites_by_where_its_carriers_lie": {"on or beside the defect": 6}, "sites_where_it_is_the_lowest_of_the_charges_tried_somewhere_in_the_gap": 6, "sites_by_unpaired_electrons": {"0": 4, "2": 2}, "sites_by_element_with_most_spin": {"N": 2}, "sites_with_a_new_bond_between_anions": {"N–O": 4}, "spin_on_the_added_N_where_the_state_has_unpaired_electrons": {"mean": 1.79, "standard_deviation": 0.01, "sites": 2}, "bonds_of_the_added_N": {"La": {"mean_number": 1.5, "mean_length_angstrom": 2.67}, "Si": {"mean_number": 1.2, "mean_length_angstrom": 1.75}, "O": {"mean_number": 0.7, "mean_length_angstrom": 1.47}}, "formation_energy_in_hse06_ev": {"mean": 3.63, "standard_deviation": 0.59, "sites": 6}, "formation_energy_in_r2scan_ev": {"mean": 4.36, "standard_deviation": 0.44, "sites": 6}}, {"charge": "0", "sites_by_where_its_carriers_lie": {"on or beside the defect": 6}, "sites_where_it_is_the_lowest_of_the_charges_tried_somewhere_in_the_gap": 4, "sites_by_unpaired_electrons": {"1": 6}, "sites_by_element_with_most_spin": {"N": 6}, "spin_on_the_added_N_where_the_state_has_unpaired_electrons": {"mean": 0.86, "standard_deviation": 0.02, "sites": 6}, "bonds_of_the_added_N": {"La": {"mean_number": 2.5, "mean_length_angstrom": 2.71}, "Si": {"mean_number": 1.2, "mean_length_angstrom": 1.73}}, "formation_energy_in_hse06_ev": {"mean": 5.49, "standard_deviation": 0.19, "sites": 6}, "formation_energy_in_r2scan_ev": {"mean": 5.39, "standard_deviation": 0.19, "sites": 6}}, {"charge": "−1", "sites_where_it_is_the_lowest_of_the_charges_tried_somewhere_in_the_gap": 6, "sites_by_unpaired_electrons": {"0": 6}, "bonds_of_the_added_N": {"La": {"mean_number": 2.7, "mean_length_angstrom": 2.57}, "Si": {"mean_number": 1.2, "mean_length_angstrom": 1.67}}, "formation_energy_in_hse06_ev": {"mean": 7.6, "standard_deviation": 0.4, "sites": 6}, "formation_energy_in_r2scan_ev": {"mean": 6.79, "standard_deviation": 0.39, "sites": 6}}], "film": {"cells": 6, "atoms_in_a_cell": {"La": 20, "O": 70, "Si": 20}, "atoms_of_all_its_cells_by_number_of_bonds_in_r2scan": {"La": {"6": 12, "7": 42, "8": 59, "9": 7}, "O": {"2": 26, "3": 247, "4": 147}, "Si": {"4": 120}}, "density_in_r2scan_rvv10_g_per_cm3": 4.7, "static_dielectric_constant_in_r2scan": 13.55, "electronic_dielectric_constant_in_r2scan": 3.26, "gap_in_hse06_ev": 5.83, "gap_in_r2scan_ev": 4.61, "cells_found_to_trap_one_hole_stably_with_nothing_added_in_hse06": "6 of 6", "level_of_that_hole_above_valence_edge_in_hse06_ev": {"mean": 1.02, "standard_deviation": 0.19, "sites": 6}, "cells_found_to_trap_one_electron_stably_with_nothing_added_in_hse06": "6 of 6", "level_of_that_electron_above_valence_edge_in_hse06_ev": {"mean": 5.15, "standard_deviation": 0.28, "sites": 6}}, "run_times": ["a batch of r²SCAN relaxations in our DFT code, 77 runs (110 atoms): 12 to 728 s each on 16 vCPUs (AMD EPYC, Intel Xeon).", "a batch of HSE06 relaxations in our DFT code, 34 runs (2 to 110 atoms): 13 to 684 s each on 16 vCPUs (AMD EPYC, Intel Xeon).", "a batch of HSE06 single points in our DFT code, 6 runs (110 atoms): 143 to 439 s each on 16 vCPUs (AMD EPYC)."]}